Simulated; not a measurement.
{"formula": "Ba4Fe2PtO10", "space_group": "Cmce", "property": "relaxed structure and formation energy", "method": {"name": "r²SCAN+U (U = 2.5 eV on Fe)", "program": "dft", "known_error": "On oxides and halides with a U in our tests, it missed measured formation enthalpies by 0.03 eV per atom and volumes by 1% on average. Its competing phases and elements may have used any of our builds. Put on one zero, their energies agreed within 0.13 meV per atom in nine of ten, but about one magnetic run in fifty ended in another state."}, "notes": ["The values with spin–orbit coupling rest on a further run, with no atom moved and the spins started along c. All the others leave it out.", "The hull is built from a list of measured and predicted phases of these elements, in the same method. Most of those were relaxed by a learned potential and then loosely by DFT, which in a few left the potential's cell as it was.", "The energies of the metals with a U, and of O₂, F₂ and Cl₂, each have a shift that is fitted to measured formation enthalpies.", "A label such as Ba1 counts that element's sites, in the structure's order.", "The formation energy is relative to bcc Ba, Fe's fitted energy, fcc Pt and O₂'s fitted energy.", "Our list of phases has no other structure of this formula, so none was compared.", "In our tests on oxides, the gap in r²SCAN with a U missed measured ones by 0.5 eV on average, and was about as often too wide as too narrow.", "r²SCAN+U can choose the wrong magnetic order, or give one to a crystal that really has none."], "caution": "Some of these results are doubtful; see the notes after them.", "structure": {"cell": {"a": 5.764, "b": 13.171, "c": 13.132}, "sites": [["Ba", "8f", 0, 0.0313, 0.3601], ["Ba", "8f", 0, 0.2389, 0.1116], ["Fe", "8f", 0, 0.1331, 0.8443], ["Pt", "4a", 0, 0, 0], ["O", "8e", 0.25, 0.3759, 0.25], ["O", "8f", 0, 0.0267, 0.151], ["O", "8f", 0, 0.2296, 0.3443], ["O", "16g", 0.2266, 0.1103, 0.9632]], "relaxed_in": "r²SCAN+U (U = 2.5 eV on Fe)", "before_relaxation": {"source": "a guess, made by putting other elements into another crystal's structure, and relaxing or resizing it with learned potentials", "space_group": "Cmce", "cell": {"a": 5.738, "b": 13.257, "c": 13.079}, "sites": [["Ba", "8f", 0, 0.0313, 0.3588], ["Ba", "8f", 0, 0.2408, 0.1052], ["Fe", "8f", 0, 0.1335, 0.8436], ["Pt", "4a", 0, 0, 0], ["O", "8e", 0.25, 0.3722, 0.25], ["O", "8f", 0, 0.0253, 0.1528], ["O", "8f", 0, 0.2333, 0.354], ["O", "16g", 0.2251, 0.1103, 0.9623]]}}, "values": {"formation_energy_eV_per_atom": -2.211, "energy_above_hull_meV_per_atom": 0, "band_gap_eV": 0.42, "gap_is_direct": false, "least_direct_gap_eV": 0.49, "density_g_per_cm3": 6.77, "volume_Å3_per_atom": 14.66, "magnetic_order": "ferromagnetic", "kind_of_order_is_decided_in_this_method": false, "net_moment_μB_per_formula_unit": 8.0, "formation_energy_with_spin_orbit_eV_per_atom": -2.216, "band_gap_with_spin_orbit_eV": 0.39, "dimensions_of_bonding": 3, "is_polar": false, "nearest_neighbours_Å": {"Fe–O": 1.81, "Pt–O": 2.01, "Ba–O": 2.62}, "neighbours": {"Ba1": "10 O at 2.62 to 2.99 Å", "Ba2": "10 O at 2.72 to 3.06 Å [1 more O at 3.53 Å]", "Fe": "6 O at 1.81 to 2.11 Å [FeO₆ octahedron, uneven bonds, angles 79 to 98°]", "Pt": "6 O at 2.01 Å [PtO₆ octahedron, angles 81 to 99°]", "O1": "2 Fe at 1.90 Å (173° apart) and 4 Ba (2 at 2.89 and 2 at 2.94 Å)", "O2 and O4": "1 Pt at 2.01 Å, 1 Fe at 2.06 to 2.11 Å (Pt–O–Fe 82 to 83°) and 4 Ba at 2.72 to 2.99 Å", "O3": "1 Fe at 1.81 Å and 4 Ba (1 at 2.62, 2 at 2.94 and 1 at 3.06 Å)"}, "shortest_distances_of_other_pairs_Å": {"Fe–Pt": 2.69, "Ba–Fe": 3.39, "Ba–Pt": 3.44, "Ba–Ba": 3.77, "Fe–Fe": 3.8}, "lowest_mixture_of_other_formulas": [{"formula": "BaFeO3", "space_group": "R3m", "share_of_atoms": 0.588, "formation_energy_eV_per_atom": -2.208}, {"formula": "Ba5Pt2O9", "space_group": "P321", "share_of_atoms": 0.314, "formation_energy_eV_per_atom": -2.266, "structure_is_from": "the Materials Project"}, {"formula": "BaPtO3", "space_group": "P6_3cm", "share_of_atoms": 0.098, "formation_energy_eV_per_atom": -1.827, "structure_is_by_analogy": true}], "energy_above_that_mixture_meV_per_atom": -22}, "notes_on_the_results": {"notes": ["DFT reaches this structure both by itself and after a learned potential has taken the relaxation's first steps. No distortion of lower symmetry was looked for, except any that an order of spins or orbitals brings, so the crystal may be unstable against one.", "Through its 10 O, Ba1 shares faces with 6 Ba, 3 Fe and 2 Pt, edges with 2 Ba, and corners with 6 Ba, 3 Fe and 1 Pt. Through its 10 O, Ba2 shares faces with 5 Ba, 3 Fe and 1 Pt, edges with 4 Ba and 1 Fe, and corners with 6 Ba, 1 Fe and 2 Pt. Through its 6 O, Fe shares faces with 6 Ba and 1 Pt, an edge with 1 Ba, and corners with 4 Ba and 2 Fe (Fe–O–Fe 173°). Through its 6 O, Pt shares faces with 6 Ba and 2 Fe, and corners with 6 Ba.", "The relaxed crystal is itself among the listed phases, one built by analogy with a form of Ba₄PtTi₂O₁₀.", "The magnetic order is undecided, since the lowest states are too close to rank with confidence.", "The gap depends on the order: in r²SCAN+U and on the same k-points, another state, with opposed spins and no net moment, has a gap that is 0.07 eV wider.", "Occupations of the d shells' natural orbitals, out of 1 for each spin, with U = 2.5 eV on Fe: Fe, majority 1.00 × 3, 0.91, 0.85 and minority 0.33, 0.28, 0.18, 0.17, 0.14.", "The electrons with a U may settle in several states, and this is the lowest that a search found in this cell.", "The band gap is indirect, from Γ to the zone-boundary point k = (0, 1, 0). Both edges of the gap belong to the majority spin. The least direct gap within one spin lies at a point near k = (0, 0.45, 0). Here k is in the reciprocal axes of the conventional cell."]}, "run_times": {"relaxation_and_ground_state": ["The learned potential PET-OMat, first guess at the structure, which DFT may not use (34 atoms): 17 s on 4 vCPUs (AMD EPYC).", "r²SCAN+U single point, 27 runs (spin-polarised): from 12 s (34 atoms, 24 k-points) to 1.7 min (68 atoms, 54 k-points, light settings) on 16 vCPUs (AMD EPYC), summing to 19 min.", "r²SCAN+U single point, 3 runs (34 atoms, light settings): from 31 s (48 k-points) to 37 s (12 k-points, spin-polarised) on 4 vCPUs (AMD EPYC), summing to 99 s.", "r²SCAN+U search for the lowest filling of the orbitals, 3 runs (34 atoms, 12 k-points, spin-polarised, light settings): 49 to 58 s each on 4 vCPUs (AMD EPYC), summing to 2.7 min.", "r²SCAN+U relaxation, 4 runs (34 atoms, spin-polarised): from 38 s (24 k-points, 6 steps) to 94 s (48 k-points, 7 steps) on 16 vCPUs (AMD EPYC), summing to 4.7 min.", "r²SCAN+U single point with band energies, 3 runs (34 atoms, spin-polarised): from 25 s (24 k-points, bands at 15 k-points) to 73 s (80 k-points, bands at 72 k-points) on 16 vCPUs (AMD EPYC), summing to 2.2 min.", "r²SCAN+U+SOC single point with band energies (34 atoms, 24 k-points, bands at 15 k-points): 68 s on 16 vCPUs (AMD EPYC).", "Together these used 7.5 vCPU-hours."]}}